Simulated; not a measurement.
{"formula": "Ba4In2Te2S5", "space_group": "P4/mbm", "property": "effective masses", "method": {"name": "r²SCAN+rVV10 without spin–orbit coupling or phonons, as the bare bands' conductivity masses, averaged over each edge's carriers at 300 K", "program": "The DFT code and BoltzTraP2 26.3.1", "known_error": "In our tests against HSE06 with spin–orbit coupling, r²SCAN's mean masses were 8% off for the electrons of 12 semiconductors and 13% off for the holes of nine, which were mostly too light."}, "notes": ["A carrier's mass is the harmonic mean over directions.", "The distance to the next band is the least at one k-point, among the states within 0.1 eV of the edge.", "Spin–orbit coupling on its heavy atoms can change the masses markedly.", "Coordinates of k are in the reciprocal axes of the conventional cell.", "The remaining notes are on the crystal's structure and ground state.", "The gap in r²SCAN+rVV10 is typically 20 to 30% too narrow, by our tests.", "With spin–orbit coupling a gap in r²SCAN+rVV10 is usually too narrow, so it needn't be nearer the real one than the gap without."], "values": {"electron_mass_mₑ": 2.7, "electron_masses_by_direction_mₑ": {"in the ab plane": 3.1, "along c": 2.2}, "electron_density_of_states_mass_mₑ": 4.5, "effective_density_of_conduction_states_at_300_K_per_cm3": 2.4e+20, "conduction_bottom_at": "Γ", "distance_to_the_next_conduction_band_eV": 0.0, "hole_mass_mₑ": 0.85, "hole_masses_by_direction_mₑ": {"in the ab plane": 0.67, "along c": 1.9}, "hole_density_of_states_mass_mₑ": 2.4, "effective_density_of_valence_states_at_300_K_per_cm3": 9.3e+19, "valence_top_at": "near k = (0.11, 0.11, 0)", "distance_to_the_next_valence_band_eV": 0.0}, "structure": {"cell": {"a": 8.37, "c": 11.042}, "sites": [["Ba", "4e", 0, 0, 0.2815], ["Ba", "4g", 0.1576, 0.6576, 0], ["In", "4f", 0, 0.5, 0.3396], ["Te", "4h", 0.185, 0.685, 0.5], ["S", "2a", 0, 0, 0], ["S", "8k", 0.3433, 0.8433, 0.1952]], "relaxed_in": "r²SCAN+rVV10", "starting_structure": "a calculated one from the Materials Project"}, "ground_state": {"method": "r²SCAN+rVV10", "program": "dft", "energy_above_hull_meV_per_atom": 0, "magnetic_order": "none"}, "run_times": {"this_property": ["r²SCAN+rVV10 single point with band energies, 6 runs (26 atoms, 18 k-points): from 13 s (bands at 15 k-points) to 1.7 min (bands at 320 k-points) on 16 vCPUs (AMD EPYC), summing to 5.6 min.", "r²SCAN+rVV10 single point with band energies (26 atoms, 18 k-points, bands at 2 k-points): 24 s on 4 vCPUs (AMD EPYC).", "BoltzTraP2, band interpolation and Boltzmann transport (26 atoms, 9 bands, 556 irreducible k-points): 6 s on 4 vCPUs (AMD EPYC).", "Together these used 92 vCPU-minutes."]}}